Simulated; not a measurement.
{"material": "amorphous Al₃₆B₂₅Si₂₂Ge₁₇ oxide", "family": "silicate glasses and oxynitrides", "design": {"base": "Al", "second": "B", "second_percent": 25, "third": "Si", "third_percent": 22, "fourth": "Ge", "fourth_percent": 17, "nitrogen": 0}, "nominal_atomic_percent": {"Al": 13.36, "B": 9.28, "Ge": 6.31, "O": 62.89, "Si": 8.16}, "method": "The learned potential PET-MAD-S 1.6 cooled 6 melts of about 98 atoms (starting temperature 3800 to 4400 K) at 100 to 120 K/ps, with its pressure corrected to DFT's, to 45% of their starting temperature, and then to 300 K in a few ps. r²SCAN+rVV10 then relaxed each glass's atoms and volume at 0 K. Springs kept the hot anions from pairing. So fast a quench leaves more disorder than a real glass has, and the composition may really crystallise or unmix. VASP then calculated the cells in r²SCAN+rVV10 at one k-point, without spin. A cell counts as relaxed if no force is over 0.15 eV/Å. A learned potential proposes how the ions follow a strain or a field, and directions in which it slides are pinned. That can leave one cell's modulus a fifth too high. The moduli are Voigt's averages, an upper bound. Neighbours are counted within 1.32 times the cation's usual distance to its three nearest anions, and their means are over the cations. The mean bond length averages each kind of bond's median. The formation energy is from the elements' crystals and molecules, whose runs had their own cutoff and k-meshes, with no correction. The electrons' responses are plain r²SCAN's. The spectrum is of independent electrons on a finer mesh, with the empty bands raised by HSE06's shift. Tauc's line is fitted where α is 30,000 to 200,000 per cm, and no gap is given where it ends well below the cells' lowest transitions. The index is at 633 nm, from ε∞ in a finite field, with that spectrum's dispersion.", "check_against_measurements": {"summary": "Against measurements on dense films and bulk glasses of oxides and oxynitrides, this method's mean error, and its root-mean-square error in a change, were: density 1% low and 5% (45 cases); Young's modulus 18% low and 21% (29 cases); index 1% high and 3% (34 cases); dielectric constant κ 3% low and 37% (76 cases); Tauc gap 13% low and 23% (31 cases, and 1 with no value). Over amorphous materials of all sorts, they were 1% high and 2% for 50 bond lengths, and 1% high and 13% for 53 coordination numbers. No formation energy or thermal conductivity was compared.", "properties": {"density": {"bar": "met", "least_change_taken_as_resolved": "12%"}, "Young's modulus": {"bar": "missed, with an error in a change of 21% (23% among films), against a bar of 11% and 64% for predicting no change", "least_change_taken_as_resolved": "26%"}, "refractive index": {"bar": "missed, with an error in a change of 4.1% among films, against a bar of 3.5% and 19% for predicting no change", "least_change_taken_as_resolved": "7%"}, "dielectric constant κ": {"bar": "missed, with an error in a change of 37% (45% among films), against a bar of 15% and 90% for predicting no change", "least_change_taken_as_resolved": "57%"}, "Tauc gap": {"bar": "missed, with an error in a change of 23%, against a bar of 9% and 39% for predicting no change", "least_change_taken_as_resolved": "26%"}, "mean bond length": {"bar": "missed, with an error in a change of 2.7% among films, against a bar of 2% and 22% for predicting no change", "least_change_taken_as_resolved": "4%"}, "mean coordination number": {"bar": "missed, with an error in a change of 13% (15% among films), against a bar of 10% and 69% for predicting no change", "least_change_taken_as_resolved": "17%"}}}, "density_g_per_cm3": {"mean": 2.702, "standard_error": 0.044, "cells": 6}, "youngs_modulus_gpa": {"mean": 60.483, "standard_error": 3.06, "cells": 6}, "refractive_index": {"mean": 1.554, "standard_error": 0.012, "cells": 4}, "static_dielectric_constant": {"mean": 5.337, "standard_error": 0.248, "cells": 4}, "tauc_gap_ev": {"mean": 5.312, "standard_error": 0.171, "cells": 4}, "mean_coordination": {"mean": 3.889, "standard_error": 0.017, "cells": 6}, "mean_bond_length_angstrom": {"mean": 1.664, "standard_error": 0.002, "cells": 6}, "formation_energy_ev_per_atom": {"mean": -2.668, "standard_error": 0.006, "cells": 6}, "reuss_lower_bound_on_youngs_modulus_gpa": 45.009, "neighbours": {"Al": {"O": {"number": 4.321, "median_distance_angstrom": 1.79}}, "B": {"O": {"number": 2.981, "median_distance_angstrom": 1.366}}, "Ge": {"O": {"number": 4.162, "median_distance_angstrom": 1.755}}, "O": {"Al": {"number": 0.916, "median_distance_angstrom": 1.79}, "B": {"number": 0.438, "median_distance_angstrom": 1.366}, "Ge": {"number": 0.418, "median_distance_angstrom": 1.755}, "Si": {"number": 0.522, "median_distance_angstrom": 1.619}}, "Si": {"O": {"number": 4.0, "median_distance_angstrom": 1.619}}}, "spectrum": {"note": "Near and below the gap it includes the defect states that so fast a quench leaves.", "photon_energy_ev": [4.3, 4.8, 5.3, 5.8, 6.3, 6.8, 7.3, 7.8, 8.3], "epsilon_2": [0.0, 0.0, 0.005, 0.035, 0.093, 0.239, 0.387, 0.523, 0.674]}, "notes_on_the_results": {"remarks": ["HSE06's highest filled and lowest empty levels at Γ, which may be a defect's, lie 5.52, 5.34, 5.25, 4.48 eV apart in the cells. It puts the six levels on each side of the gap 1.30 eV further apart, on average, than r²SCAN does.", "Tauc's line is fitted to the cells' mean r²SCAN spectrum of independent electrons, raised by that much, where α is 30,000 to 200,000 cm⁻¹. α first reaches 10,000 cm⁻¹ at 6.15 eV and 100,000 cm⁻¹ at 7.60 eV.", "The cells' own indices are 1.548, 1.575, 1.522, 1.570, and those cells' mean density is 2.681 g/cm³."]}, "run_times": ["melt and quench on the learned potential PET-MAD-S 1.6 (with VASP's single points, to correct its pressure), 6 runs (97 to 100 atoms): 8,105 to 9,355 s each on 4 vCPUs (AMD EPYC).", "r²SCAN+rVV10 relaxation in VASP, 6 runs (97 to 100 atoms): 377 to 807 s each on 16 vCPUs (AMD EPYC, Intel Xeon).", "r²SCAN response to a field in VASP, 4 runs (97 to 100 atoms): 1,499 to 1,946 s each on 16 vCPUs (AMD EPYC).", "r²SCAN response to a field in VASP (again, by damped steps, as the Born charges had missed their sum rule), 4 runs (97 to 100 atoms): 966 to 3,239 s each on 16 vCPUs (AMD EPYC, Intel Xeon).", "r²SCAN+rVV10 force constants in VASP, 4 runs (97 to 100 atoms): 1,049 to 1,340 s each on 16 vCPUs (AMD EPYC, Intel Xeon).", "r²SCAN+rVV10 elastic constants in VASP, 6 runs (97 to 100 atoms): 1,376 to 2,372 s each on 16 vCPUs (AMD EPYC, Intel Xeon).", "HSE06 levels in VASP, 4 runs (97 to 100 atoms): 118 to 175 s each on 16 vCPUs (AMD EPYC, Intel Xeon).", "r²SCAN optical spectrum in VASP, 4 runs (97 to 100 atoms): 429 to 860 s each on 16 vCPUs (AMD EPYC, Intel Xeon)."]}